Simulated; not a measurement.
{"formula": "SnO2Se2Cl8", "space_group": "C2/c", "property": "phonon spectrum", "method": {"name": "harmonic phonons by finite displacements in r²SCAN+rVV10", "program": "The DFT code for the forces and phonopy 4.13 for the dynamical matrices, with our own scripts for the force constants, their interpolation and the sums", "known_error": "In our tests of r²SCAN on insulators without moments, the highest optical frequency at Γ, without any longitudinal shift, was typically 1.3% from the measured one (91 crystals) and the entropy at 298 K 1.2% (62), with nine in ten within about 6 and 4%, but one soft polar mode was 30% too low. Those tests had phonopy's usual interpolation, and not this one, which hasn't been tested against measurement. It's least sure for the softest sound waves, which it can make too stiff or too soft, and so for the displacements, above all in layers, chains or molecules."}, "notes": ["The force constants are from frozen waves at 6 distinct wavevectors, on a superlattice that is at least 12 Å across. One further wave was calculated apart, and the interpolation doesn't use it.", "The LO–TO splitting is from Born charges and ε∞ found by perturbation theory with r²SCAN.", "The optical frequencies at Γ are without the shift of the longitudinal modes.", "The sums over the modes are given whether or not the crystal survives to each temperature, and leave out anharmonicity and thermal expansion.", "The low modes, which move whole molecules or free atoms against one another, weren't tested against measurement.", "An instability between the calculated wavevectors could be missed, as could a weak one to a uniform strain.", "The Debye temperature is that of a Debye spectrum with the same mean frequency, and can lie far from the usual one, which rests on the sound waves.", "Wavevectors q are in the reciprocal axes of the conventional cell.", "The values leave out spin–orbit coupling.", "The remaining notes are on the crystal's structure and ground state.", "In a crystal of molecules, the gap in r²SCAN+rVV10 was typically 35 to 45% narrower than by G₀W₀ in our tests."], "caution": "Some of these results are doubtful; see the notes after them.", "values": {"has_imaginary_modes": false, "highest_frequency_cm-1": 824, "optical_frequencies_at_gamma_cm-1": [26, 30, 32, 33, 41, 42, 44, 51, 54, 59, 63, 68, 74, 74, 77, 77, 82, 84, 90, 94, 96, 101, 102, 104, 107, 111, 118, 118, 119, 124, 125, 136, 141, 143, 145, 145, 148, 156, 156, 162, 171, 172, 174, 177, 177, 179, 181, 259, 262, 269, 269, 283, 284, 313, 314, 324, 325, 328, 328, 354, 359, 361, 362, 378, 392, 396, 397, 426, 437, 438, 439, 782, 790, 811, 814], "highest_longitudinal_frequency_at_gamma_cm-1": 824, "frequencies_at_zone_boundary_cm-1": {"q = (0, 0, 1/2)": [16, 16, 19, 19, 25, 25, 38, 38, 42, 42, 54, 54, 60, 60, 72, 72, 76, 76, 81, 81, 89, 89, 94, 94, 100, 100, 105, 105, 116, 116, 118, 118, 124, 124, 138, 138, 145, 145, 148, 148, 156, 156, 170, 170, 173, 173, 177, 177, 180, 180, 262, 262, 269, 269, 284, 284, 314, 314, 326, 326, 330, 330, 356, 356, 365, 365, 392, 392, 397, 397, 437, 437, 439, 439, 791, 791, 813, 813], "q = (1/2, 1/2, 1/2)": [21, 29, 31, 34, 35, 36, 40, 44, 49, 51, 54, 57, 59, 63, 66, 68, 72, 72, 81, 83, 85, 87, 90, 99, 100, 100, 102, 104, 110, 116, 119, 122, 122, 125, 138, 140, 142, 143, 145, 148, 155, 156, 160, 162, 172, 172, 176, 177, 185, 186, 259, 261, 270, 270, 284, 286, 317, 318, 322, 324, 327, 333, 356, 361, 363, 377, 387, 388, 391, 391, 428, 428, 441, 441, 785, 789, 814, 821], "q = (1/2, 1/2, 0)": [22, 27, 31, 31, 35, 37, 42, 44, 49, 52, 54, 57, 58, 63, 64, 68, 72, 78, 78, 84, 84, 86, 91, 98, 98, 101, 102, 103, 114, 115, 119, 120, 123, 125, 138, 139, 142, 142, 146, 147, 155, 156, 160, 162, 171, 174, 176, 177, 184, 186, 259, 261, 269, 270, 285, 286, 317, 317, 322, 323, 330, 332, 357, 360, 362, 377, 387, 387, 391, 392, 426, 429, 440, 442, 786, 789, 814, 821], "q = (1, 0, 0)": [33, 34, 36, 36, 43, 46, 48, 51, 52, 54, 59, 60, 63, 64, 64, 65, 68, 70, 76, 82, 83, 84, 91, 96, 99, 99, 101, 102, 110, 116, 118, 119, 122, 127, 137, 138, 138, 138, 150, 150, 155, 156, 157, 157, 168, 169, 180, 180, 183, 185, 260, 261, 273, 274, 287, 290, 317, 318, 322, 323, 327, 328, 362, 367, 371, 373, 383, 386, 387, 389, 426, 427, 438, 438, 786, 790, 815, 817], "q = (1, 0, 1/2)": [34, 34, 39, 39, 41, 41, 50, 50, 53, 53, 57, 57, 64, 64, 65, 65, 71, 71, 77, 77, 83, 83, 96, 96, 98, 98, 101, 101, 112, 112, 119, 119, 125, 125, 138, 138, 138, 138, 150, 150, 155, 155, 157, 157, 169, 169, 180, 180, 184, 184, 260, 260, 274, 274, 288, 288, 318, 318, 323, 323, 327, 327, 364, 364, 373, 373, 384, 384, 389, 389, 427, 427, 438, 438, 788, 788, 816, 816]}, "dispersion_cm-1": {"(ζ, 0, 0)": {"ζ = 0": [0, 0, 0, 26, 30, 32, 33, 41, 42, 44, 52, 54, 59, 64, 68, 74, 74, 77, 77, 82, 84, 91, 94, 96, 101, 102, 104, 107, 111, 118, 118, 119, 124, 125, 136, 141, 145, 145, 145, 148, 156, 157, 168, 171, 172, 174, 177, 177, 179, 181, 259, 262, 269, 269, 283, 284, 314, 321, 325, 325, 328, 328, 354, 359, 362, 368, 380, 393, 396, 397, 427, 437, 438, 439, 790, 799, 811, 814], "ζ = 1/2*": [14, 27, 28, 35, 36, 41, 44, 45, 46, 48, 51, 55, 59, 63, 67, 68, 70, 76, 79, 81, 86, 88, 92, 97, 100, 101, 102, 103, 112, 115, 120, 121, 124, 124, 135, 139, 140, 140, 149, 153, 156, 156, 159, 160, 170, 172, 178, 178, 182, 183, 259, 261, 271, 271, 285, 286, 318, 320, 323, 325, 327, 328, 358, 360, 369, 370, 382, 387, 391, 393, 426, 430, 438, 439, 787, 795, 813, 817], "ζ = 1": [33, 34, 36, 36, 43, 46, 48, 51, 52, 54, 59, 60, 63, 64, 64, 65, 68, 70, 76, 82, 83, 84, 91, 96, 99, 99, 101, 102, 110, 116, 118, 119, 122, 127, 137, 138, 138, 138, 150, 150, 155, 156, 157, 157, 168, 169, 180, 180, 183, 185, 260, 261, 273, 274, 287, 290, 317, 318, 322, 323, 327, 328, 362, 367, 371, 373, 383, 386, 387, 389, 426, 427, 438, 438, 786, 790, 815, 817]}, "(0, ζ, 0)": {"ζ = 0": [0, 0, 0, 26, 30, 32, 33, 41, 42, 44, 51, 54, 59, 63, 68, 74, 74, 77, 77, 82, 84, 90, 94, 96, 101, 102, 104, 107, 111, 118, 119, 119, 125, 125, 140, 141, 143, 145, 148, 152, 155, 156, 162, 172, 172, 174, 177, 177, 179, 186, 259, 262, 269, 269, 284, 286, 313, 314, 324, 325, 328, 333, 354, 359, 361, 378, 382, 393, 396, 397, 426, 437, 438, 450, 782, 790, 811, 824], "ζ = 1/2*": [27, 32, 32, 33, 34, 39, 43, 46, 49, 53, 55, 55, 57, 62, 67, 67, 73, 76, 80, 80, 84, 86, 93, 98, 100, 101, 102, 103, 112, 117, 118, 120, 123, 127, 138, 138, 141, 142, 149, 151, 156, 158, 159, 161, 170, 173, 178, 179, 183, 184, 259, 261, 271, 271, 285, 288, 315, 316, 323, 324, 327, 331, 356, 361, 369, 379, 383, 390, 391, 392, 426, 429, 440, 444, 784, 788, 814, 821], "ζ = 1": [33, 34, 36, 36, 43, 46, 48, 51, 52, 54, 59, 60, 63, 64, 64, 65, 68, 70, 76, 82, 83, 84, 91, 96, 99, 99, 101, 102, 110, 116, 118, 119, 122, 127, 137, 138, 138, 138, 150, 150, 155, 156, 157, 157, 168, 169, 180, 180, 183, 185, 260, 261, 273, 274, 287, 290, 317, 318, 322, 323, 327, 328, 362, 367, 371, 373, 383, 386, 387, 389, 426, 427, 438, 438, 786, 790, 815, 817]}, "(0, 0, ζ)": {"ζ = 0": [0, 0, 0, 26, 30, 32, 33, 41, 42, 44, 52, 54, 59, 63, 68, 74, 74, 77, 77, 82, 84, 90, 94, 96, 101, 102, 104, 107, 111, 118, 118, 119, 124, 125, 136, 141, 145, 145, 148, 148, 156, 156, 170, 171, 172, 174, 177, 178, 179, 181, 262, 262, 269, 269, 283, 284, 314, 314, 325, 328, 328, 330, 354, 359, 362, 367, 391, 393, 396, 397, 437, 438, 438, 439, 790, 793, 811, 814], "ζ = 1/4*": [8, 10, 13, 23, 27, 31, 35, 40, 42, 42, 53, 54, 59, 61, 70, 73, 75, 77, 79, 82, 86, 91, 94, 96, 101, 101, 104, 106, 113, 117, 118, 119, 124, 125, 137, 140, 145, 145, 148, 148, 156, 156, 170, 171, 172, 174, 177, 178, 179, 181, 262, 262, 269, 269, 283, 284, 314, 314, 325, 327, 329, 330, 355, 358, 363, 366, 391, 392, 396, 397, 437, 437, 438, 439, 790, 793, 812, 814], "ζ = 1/2": [16, 16, 19, 19, 25, 25, 38, 38, 42, 42, 54, 54, 60, 60, 72, 72, 76, 76, 81, 81, 89, 89, 94, 94, 100, 100, 105, 105, 116, 116, 118, 118, 124, 124, 138, 138, 145, 145, 148, 148, 156, 156, 170, 170, 173, 173, 177, 177, 180, 180, 262, 262, 269, 269, 284, 284, 314, 314, 326, 326, 330, 330, 356, 356, 365, 365, 392, 392, 397, 397, 437, 437, 439, 439, 791, 791, 813, 813]}}, "density_of_states": {"bin_width_cm-1": 50, "percent_of_modes": [12, 20, 19, 14, 0, 8, 8, 10, 5, 0, 0, 0, 0, 0, 0, 3, 3]}, "mean_frequency_cm-1": 213, "mean_frequency_by_element_cm-1": {"Sn": 163, "O": 439, "Se": 205, "Cl": 165}, "debye_temperature_of_the_mean_frequency_K": 409, "widest_gap_cm-1": 332, "branch_groups": [{"branches": 34, "range_cm-1": [0, 127], "kinetic_energy_percent": {"Cl": 72, "Se": 16}}, {"branches": 16, "range_cm-1": [135, 186], "kinetic_energy_percent": {"Cl": 68, "Se": 16, "Sn": 11}}, {"branches": 2, "range_cm-1": [259, 262], "kinetic_energy_percent": {"O": 62, "Cl": 23, "Se": 12}}, {"branches": 2, "range_cm-1": [269, 274], "kinetic_energy_percent": {"Cl": 87, "O": 10}}, {"branches": 2, "range_cm-1": [283, 290], "kinetic_energy_percent": {"O": 66, "Cl": 27}}, {"branches": 6, "range_cm-1": [313, 333], "kinetic_energy_percent": {"Cl": 76, "Sn": 20}}, {"branches": 8, "range_cm-1": [354, 397], "kinetic_energy_percent": {"Cl": 64, "Se": 31}}, {"branches": 4, "range_cm-1": [426, 450], "kinetic_energy_percent": {"O": 81}}, {"branches": 4, "range_cm-1": [782, 824], "kinetic_energy_percent": {"O": 85, "Se": 15}}], "zero_point_energy_meV_per_atom": 39.6, "vibrational_free_energy_meV_per_atom": {"50 K": 38, "100 K": 33, "200 K": 12, "298 K": -19, "600 K": -156, "1000 K": -395}, "vibrational_entropy_J_per_K_mol_atoms": {"50 K": 6.1, "100 K": 14.2, "200 K": 26.3, "298 K": 34.7, "600 K": 50.9, "1000 K": 63.4}, "isochoric_heat_capacity_J_per_K_mol_atoms": {"50 K": 8.7, "100 K": 14.6, "200 K": 20.0, "298 K": 22.1, "600 K": 24.1, "1000 K": 24.6}, "isochoric_specific_heat_at_298_K_J_per_g_K": 0.485, "mean_on_site_force_constant_N_per_m": {"Sn": 282, "O": 243, "Se": 359, "Cl": 83}, "rms_displacement_along_one_axis_at_298_K_Å": {"Sn": 0.149, "O": 0.179, "Se": 0.158, "Cl": 0.198}, "rms_displacement_along_one_axis_at_0_K_Å": {"Sn": 0.043, "O": 0.069, "Se": 0.049, "Cl": 0.07}, "rms_displacement_by_axis_at_298_K_Å": {"Sn": {"a": 0.146, "b": 0.153, "c": 0.149}, "O": {"a": 0.158, "b": 0.185, "c": 0.192}, "Se": {"a": 0.161, "b": 0.152, "c": 0.162}, "Cl": {"a": 0.202, "b": 0.193, "c": 0.2}}}, "structure": {"cell": {"a": 9.008, "b": 9.114, "c": 16.204, "beta": 94.36}, "sites": [["Sn", "4e", 0, 0.1966, 0.25], ["O", "8f", 0.0001, 0.0169, 0.3371], ["Se", "8f", 0.1597, 0.0666, 0.8684], ["Cl", "8f", 0.0102, 0.366, 0.3617], ["Cl", "8f", 0.0661, 0.2488, 0.9329], ["Cl", "8f", 0.2378, 0.0606, 0.4772], ["Cl", "8f", 0.2681, 0.1631, 0.2578]], "relaxed_in": "r²SCAN+rVV10", "starting_structure": "a calculated one from the Materials Project"}, "ground_state": {"method": "r²SCAN+rVV10", "program": "dft", "energy_above_hull_meV_per_atom": 0, "magnetic_order": "none"}, "notes_on_the_results": {"notes": ["For the interpolation, each force constant, apart from the dipoles' part, which is summed by Ewald's method, is shared among its pair's periodic images, with weights that fall as the seventh power of their distance, and the shares are then adjusted to meet Born and Huang's conditions of rotational invariance and zero stress. That leaves the modes at the superlattice's own wavevectors as they were calculated.", "Calculated apart, the lowest mode is 13 cm⁻¹ at q = (1/4, 0, 1/4), where the interpolation gives 13.", "The zone's boundary is listed only where a wave doubles the cell. The softest mode there has 46% of its kinetic energy on Cl, 25% on Se and 23% on Sn, and moves the atoms mostly along a.", "The displacements are rough, since they rest on long waves that slide layers, chains or molecules past one another.", "The dispersion's lines are in the reciprocal axes of the conventional cell, and run from Γ up to the wave that doubles the primitive cell. A point with * is interpolated, which is least sure for the lowest branches, and can make a real mode imaginary, or an imaginary one real. At ζ = 0 the longitudinal modes have their shift for that direction."]}, "run_times": {"this_property": ["r²SCAN+rVV10 single point, 200 runs: from 7 s (26 atoms, 32 k-points) to 5.5 min (208 atoms, 4 k-points) on 16 vCPUs, summing to 2.4 h.", "r²SCAN DFPT permittivity and Born charges with their ground state (26 atoms, 16 k-points, further k-points of its own for the field's response): 25 s on 16 vCPUs (AMD EPYC).", "phonopy, phonon spectrum and thermal properties from given force constants (26 atoms): 6 s on 4 vCPUs (AMD EPYC).", "phonopy, phonon spectrum and thermal properties from given force constants (26 atoms): 55 s on 1 vCPU (Intel Xeon).", "phonopy, phonon density of states from given force constants (26 atoms): 12 s on 1 vCPU (Intel Xeon).", "phonopy, phonon dispersion from given force constants (26 atoms): 1 s on 1 vCPU (Intel Xeon).", "Together these used 39 vCPU-hours."]}}